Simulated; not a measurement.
{"formula": "GaAlP2", "space_group": "R3m", "property": "doping limits", "method": {"name": "r²SCAN supercells of the charged native defects, at one k-point, corrected for their size, and set against HSE06's band edges", "program": "VASP 6.6.1, with our DFT code for the band edges and the permittivity, and pydefect 0.10.1 for the correction", "known_error": "Where two crystals' limits differed by 0.75 eV or more, the one with the lower value had reached the higher measured carrier density in 26 of 26 p-type pairs, mostly against three oxides, and 36 of 47 n-type ones, and in wide gaps the limits can be too hopeful by 0.7 eV or more."}, "notes": ["The limits are from vacancies of Ga, Al and P; interstitial Ga, Al and P; the antisites P on Ga, P on Al, Ga on P, Ga on Al and Al on P. Net charges are in brackets, with any spin. With its electrons paired, each is taken at its usual charges, or, if it has none, at growing charges of both signs, up to one that is too great for it, and beyond 4 only as far as its ions' full charges lead. Unpaired electrons are tried where one of those states has a level for them. A listed state needn't be the defect's stable one anywhere in the gap, and at a high charge may include carriers that the host traps beside it. The supercell has 48 atoms, and its images lie 10.2 Å apart. There, at one mean-value k-point, away from Γ, VASP relaxed 57 defect structures with PBEsol, and then, with r²SCAN, each defect's best at each charge that it held. A relaxation stops, often at its first step in the second functional, once it is predicted to gain under 4 meV more in the first or 8 meV in the second, and that gain is counted. One that runs out of steps may have up to 50 meV left. The size correction (after Kumagai and Oba) uses a static permittivity of 10.4 to 10.5 by axis.", "A limit is the Fermi level at which the first of these native defects costs nothing, and says nothing of whether a dopant dissolves or is shallow.", "The remaining notes are on the crystal's structure and ground state.", "The gap in r²SCAN is typically 20 to 30% too narrow, by our tests."], "structure": {"cell": {"a": 3.866, "c": 18.936}, "sites": [["Ga", "3a", 0, 0, 0], ["Al", "3a", 0, 0, 0.4997], ["P", "3a", 0, 0, 0.125], ["P", "3a", 0, 0, 0.6249]], "relaxed_in": "r²SCAN", "starting_structure": "a guess, made by putting other elements into another crystal's structure, and relaxing or resizing it with learned potentials"}, "values": {"host_band_gap_eV": 2.26, "p_type_limit_above_valence_band_eV": -0.3, "n_type_limit_below_conduction_band_eV": -0.45, "growth_for_these_limits": "the best for each doping"}, "ground_state": {"method": "r²SCAN", "program": "our DFT code", "energy_above_hull_meV_per_atom": 3, "magnetic_order": "none"}, "notes_on_the_results": {"notes": ["Aligned by the mean electrostatic potential, HSE06's valence-band top lies 0.29 eV below r²SCAN's, and its conduction-band bottom 0.09 eV above r²SCAN's, whose gap is 1.89 eV with the supercell's settings. The chemical potentials are bounded by the crystal's competing phases, calculated in our DFT code with r²SCAN at 0 K. Any lower form of its own formula is ignored. These energies put the crystal 3 meV per atom above its competing phases of other formulas, which is within the functional's error, so it is taken as level with them, which narrows the chemical potentials' range or fixes them.", "p-type limit: −0.30 eV, counted from the valence-band top into the gap, and so inside the band. Only with the Fermi level there would interstitial Al (3+) and P on Al (2+) cost nothing. This is with chemical potentials, counted from the elements at 0 K, of −0.53 eV for Ga, −0.97 eV for Al and −0.53 eV for P, in equilibrium with solid AlP from the Materials Project and solid GaP from the Materials Project.", "In that growth, with the Fermi level at the valence-band top, the formation energies, in the order in which the donors would pin it, are 0.90 eV for interstitial Al (3+), 0.60 eV for P on Al (2+), 0.64 eV for P on Ga (2+), 1.42 eV for interstitial Ga (3+), 1.71 eV for the P vacancy (3+), 1.90 eV for interstitial Al (2+, spin 1/2), 2.09 eV for the P vacancy (2+, spin 1/2), 2.19 eV for interstitial Ga (2+, spin 1/2), 3.41 eV for interstitial P (3+), 3.32 eV for interstitial P (2+, spin 1/2), 1.77 eV for P on Al (+, spin 1/2), 1.78 eV for P on Ga (+, spin 1/2), 2.40 eV for the P vacancy (+), 2.43 eV for interstitial Ga (+) and 3.39 eV for interstitial P (+). Where a defect costs more at a greater charge, by these energies it never takes that charge with the Fermi level in the gap. Interstitial Al (3+) has 4 P at 2.36 Å.", "n-type limit: −0.45 eV, counted from the conduction-band bottom into the gap, and so inside the band. Only with the Fermi level there would the Ga vacancy (3−) and Ga on P (2−) cost nothing. This is with chemical potentials, counted from the elements at 0 K, of −0.31 eV for Ga, −0.75 eV for Al and −0.74 eV for P, in equilibrium with solid AlP from the Materials Project and solid GaP from the Materials Project.", "In that growth, with the Fermi level at the conduction-band bottom, the formation energies, in the order in which the acceptors would pin it, are 1.34 eV for the Ga vacancy (3−), 0.90 eV for Ga on P (2−), 1.39 eV for the Al vacancy (3−), 3.33 eV for the P vacancy (4−, spin 1/2), 2.50 eV for the P vacancy (3−), 2.03 eV for the Ga vacancy (2−, spin 1/2), 2.06 eV for Al on P (2−), 2.07 eV for the Al vacancy (2−, spin 1/2), 2.26 eV for the P vacancy (2−, spin 1/2), 1.47 eV for Ga on P (−, spin 1/2), 6.03 eV for interstitial P (3−), 2.41 eV for the P vacancy (−), 2.55 eV for Al on P (−, spin 1/2), 5.56 eV for interstitial P (2−, spin 1/2) and 3.26 eV for interstitial P (−). Where a defect costs more at a greater charge, by these energies it never takes that charge with the Fermi level in the gap. Around the Ga vacancy (3−), its 4 nearest P (at first 2.37 Å away) move about 0.15 Å inwards.", "Ga on Al (2−) and Ga on Al (−) are left out, since each doesn't hold that charge here, and gives electrons to the conduction band or to distant atoms. Whether a defect holds a charge was tested only in PBEsol or r²SCAN, so a state that is left out might be held with the Fermi level between r²SCAN's band edge and HSE06's. The n-type limit lies beyond r²SCAN's own band edge, so such a state could pin the Fermi level sooner."]}, "run_times": {"this_property": ["Our DFT code, r²SCAN single point (4 atoms, 108 k-points): 4 s on 4 vCPUs (AMD EPYC).", "Our DFT code, HSE06 single point with band energies (4 atoms, 108 k-points, bands at 1 k-point): 13 s on 16 vCPUs (AMD EPYC).", "Our DFT code, r²SCAN single point with band energies (4 atoms, 256 k-points, bands at 4 k-points): 3 s on 4 vCPUs (AMD EPYC).", "Our DFT code, r²SCAN DFPT Γ-point phonons, permittivity and Born charges with their ground state (4 atoms, 196 k-points, further k-points of its own for the field's response): 23 s on 4 vCPUs (AMD EPYC).", "pydefect, finite-size charge corrections, 87 runs: 1 to 3 s each on 4 vCPUs, summing to 2.8 min.", "Its runs, timed or not, include those on the perfect crystal, and any on an element, but not those behind its hull of competing phases."]}}